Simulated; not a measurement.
{"formula": "Ti2CuAu2", "space_group": "C2/m", "property": "plasma frequency and Fermi velocity", "method": {"name": "r²SCAN", "program": "The DFT code and BoltzTraP2 26.3.1", "known_error": "In our tests on 28 metals, its plasma frequencies missed the measured ones by 13% in the median and were mostly too high, most of all in the magnets Fe and FeSn, at 1.7 and 2.6 times the measured."}, "notes": ["BoltzTraP2 interpolated the bands from 473 irreducible k-points. The sums over the Fermi surface are at 300 K, without spin–orbit coupling. The plasma frequency is Drude's, unscreened. All electrons are taken to have one mean free path λ, which isn't calculated. Correlations that make electrons heavier are left out.", "These are the figures of the magnetic order that is given, and can change much with that order.", "The remaining notes are on the crystal's structure and ground state.", "r²SCAN can give a metal moments that are too large, or that the real one lacks, and can choose the wrong order."], "structure": {"cell": {"a": 9.109, "b": 3.11, "c": 11.366, "beta": 99.29}, "sites": [["Ti", "4i", 0.0534, 0, 0.3511], ["Ti", "4i", 0.1479, 0, 0.0642], ["Cu", "4i", 0.2526, 0, 0.7469], ["Au", "4i", 0.3492, 0, 0.4408], ["Au", "4i", 0.4419, 0, 0.1534]], "relaxed_in": "r²SCAN", "starting_structure": "a calculated one from the Alexandria database"}, "values": {"plasma_frequency_eV": 2.14, "rms_fermi_velocity_1e5_m_per_s": 2.33, "resistivity_times_mean_free_path_1e-16_ohm_m2": 28.3, "lowest_plasma_frequency_eV": 1.96, "highest_plasma_frequency_eV": 2.31, "resistivity_times_mean_free_path_along_best_axis_1e-16_ohm_m2": 21.2, "resistivity_times_mean_free_path_along_worst_axis_1e-16_ohm_m2": 35.2}, "ground_state": {"method": "r²SCAN", "program": "dft", "energy_above_hull_meV_per_atom": 44, "magnetic_order": "antiferromagnetic"}, "notes_on_the_results": {"notes": ["The plasma frequency is 2.31 eV along b, 2.12 at 14° from [101] and 1.96 along [10−1], with a root mean square of 2.14. On their own k-mesh, these sums have 0.51 states per eV and atom at the Fermi level.", "The resistivity times λ is 21.2 × 10⁻¹⁶ Ω m² along b, 32.9 along [101] and 35.2 at 11° from [10−1], with a harmonic mean of 28.3."]}, "run_times": {"this_property": ["r²SCAN single point with band energies, 6 runs (20 atoms, 324 k-points, spin-polarised): from 65 s (bands at 72 k-points) to 2.7 min (bands at 320 k-points) on 16 vCPUs (AMD EPYC), summing to 12 min.", "BoltzTraP2, band interpolation and Boltzmann transport, 3 runs (20 atoms, 18 bands): from 5 s (72 irreducible k-points) to 5 s (473 irreducible k-points) on 4 vCPUs (AMD EPYC), summing to 15 s.", "Together these used 3.1 vCPU-hours."]}}